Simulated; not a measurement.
{"series": "Core levels of the products of the adsorption of the hydrogen halides on bare TiN(100)", "what_changes": "the halogen", "about": "These values are gathered from the members' own records, and the series may have further members that aren't given here. A pair of members is compared in the methods that have both. The methods disagree on it if two put it in opposite orders, each by more than any stated margin, and it's otherwise too close to tell if one is within that margin. Signs are counted likewise. A percentage is null where the mean size is within the margin. Agreement between methods doesn't show that they're right.", "quantities": [{"quantity": "shift of the named atom's line from the free molecule's, in eV", "methods_and_checks": ["Plane-wave PAW DFT in VASP 6.6.1, as the difference of total energies with and without a core hole, corrected on a surface for the hole's periodic images. Each functional takes the same structure, which r²SCAN+rVV10 in our DFT code relaxed, mostly from a learned potential's proposal. Each element's binding energies are tied to one measured line, so the functionals' agreement on their size shows little, and it's their changes between members that test them. The runs have a frozen core, and on our test molecules r²SCAN's 2p shifts of Al, Si, P and S were on average 6 to 7% larger than all-electron PySCF's, by up to 0.6 eV, and some metals' were off by as large a share or more. A small shift whose initial- and final-state parts nearly cancel can be off by a larger one. A member with unlike atoms of an element gives the sort that its note names. Unless the quantity names an element, that atom can be of another element from one member to the next, as the one that binds comes first. Outside metals each face has its own zero, its vacuum level, so a change of binding energy between faces includes that of their potentials, and spectra wouldn't show it as it stands. Members can differ in their site and coverage, and their own records have the known errors."], "members": [{"member": "HF", "note": "1s of F, bonded to Ti of the surface; counted from free HF's F bonded to H; its sort is unchecked against measurements", "r²SCAN": -7.6, "RPBE": -7.76, "PBEsol": -7.47}, {"member": "HCl", "note": "2p3/2 of Cl, bonded to Ti of the surface; counted from free HCl's Cl bonded to H; its sort is unchecked against measurements", "r²SCAN": -6.64, "RPBE": -6.73, "PBEsol": -6.5}, {"member": "HBr", "note": "3d5/2 of Br, bonded to Ti of the surface; counted from free HBr's Br bonded to H; its sort is unchecked against measurements", "r²SCAN": -6.22, "RPBE": -6.27, "PBEsol": -6.07}, {"member": "HI", "note": "3d5/2 of I, bonded to Ti of the surface; counted from free HI's I bonded to H; its sort is unchecked against measurements", "r²SCAN": -5.84, "RPBE": -5.88, "PBEsol": -5.68}], "agreement": {"margin": 0.1, "all methods": {"on_each_member's_sign": {"agree": 4, "disagree": 0}, "on_each_pair's_order": {"agree": 6, "disagree": 0}}, "RPBE against r²SCAN": {"on_each_member's_sign": {"agree": 4, "disagree": 0}, "on_each_pair's_order": {"agree": 6, "disagree": 0}, "mean_difference": -0.085, "mean_absolute_difference_as_percent_of_the_mean_size": 1.3, "mean_absolute_difference_in_changes_between_members_as_percent_of_their_mean_size": 7.0}, "PBEsol against r²SCAN": {"on_each_member's_sign": {"agree": 4, "disagree": 0}, "on_each_pair's_order": {"agree": 6, "disagree": 0}, "mean_difference": 0.145, "mean_absolute_difference_as_percent_of_the_mean_size": 2.2, "mean_absolute_difference_in_changes_between_members_as_percent_of_their_mean_size": 1.8}}}, {"quantity": "shift from the substrate's own line, of a surface atom that the species has changed, in eV", "methods_and_checks": ["Plane-wave PAW DFT in VASP 6.6.1, as the difference of total energies with and without a core hole, corrected on a surface for the hole's periodic images. Each functional takes the same structure, which r²SCAN+rVV10 in our DFT code relaxed, mostly from a learned potential's proposal. Each element's binding energies are tied to one measured line, so the functionals' agreement on their size shows little, and it's their changes between members that test them. The runs have a frozen core, and on our test molecules r²SCAN's 2p shifts of Al, Si, P and S were on average 6 to 7% larger than all-electron PySCF's, by up to 0.6 eV, and some metals' were off by as large a share or more. A small shift whose initial- and final-state parts nearly cancel can be off by a larger one. A member with unlike atoms of an element gives the sort that its note names. Unless the quantity names an element, that atom can be of another element from one member to the next, as the one that binds comes first. Outside metals each face has its own zero, its vacuum level, so a change of binding energy between faces includes that of their potentials, and spectra wouldn't show it as it stands. Members can differ in their site and coverage, and their own records have the known errors."], "members": [{"member": "HF", "note": "2p3/2 of surface Ti bonded to 5 N, and to F of the species; its sort is unchecked against measurements", "r²SCAN": 0.93, "RPBE": 0.83, "PBEsol": 0.81}, {"member": "HCl", "note": "2p3/2 of surface Ti bonded to 5 N, and to Cl of the species; its sort is unchecked against measurements", "r²SCAN": 0.58, "RPBE": 0.49, "PBEsol": 0.48}, {"member": "HBr", "note": "2p3/2 of surface Ti bonded to 5 N, and to Br of the species; its sort is unchecked against measurements", "r²SCAN": 0.47, "RPBE": 0.38, "PBEsol": 0.38}, {"member": "HI", "note": "2p3/2 of surface Ti bonded to 5 N, and to I of the species; its sort is unchecked against measurements", "r²SCAN": 0.35, "RPBE": 0.28, "PBEsol": 0.27}], "agreement": {"margin": 0.1, "all methods": {"on_each_member's_sign": {"agree": 4, "disagree": 0}, "on_each_pair's_order": {"agree": 4, "disagree": 0, "too_close_to_tell": 2}}, "RPBE against r²SCAN": {"on_each_member's_sign": {"agree": 4, "disagree": 0}, "on_each_pair's_order": {"agree": 5, "disagree": 0, "too_close_to_tell": 1}, "mean_difference": -0.0875, "mean_absolute_difference_as_percent_of_the_mean_size": 15.0, "mean_absolute_difference_in_changes_between_members_as_percent_of_their_mean_size": 4.9}, "PBEsol against r²SCAN": {"on_each_member's_sign": {"agree": 4, "disagree": 0}, "on_each_pair's_order": {"agree": 5, "disagree": 0, "too_close_to_tell": 1}, "mean_difference": -0.0975, "mean_absolute_difference_as_percent_of_the_mean_size": 16.7, "mean_absolute_difference_in_changes_between_members_as_percent_of_their_mean_size": 7.0}}}]}